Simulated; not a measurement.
{"formula": "La3Rh2Zn", "space_group": "P4/mmm", "property": "optical response and colour of a metal", "method": {"name": "r²SCAN", "program": "dft", "known_error": "In our tests on 21 metals, its reflectance near 633 nm missed the measured one by 4 percentage points in the median, but by 19 to 28 in copper, TiN and AuAl₂, and in an earlier test by 38 in VN."}, "notes": ["The spectrum is that of independent particles, without local fields or spin–orbit coupling. The free electrons' damping isn't calculated, but taken as 0.1 eV. The transitions between bands are smeared by 0.1 eV, and their lifetimes, which would smooth peaks and dips, are left out.", "A reflectance is a flat surface's at normal incidence, and the colour is that of its mirror reflection in daylight. They and ε are means over polarisations. The film is free-standing and has that mean ε, and the sunlight is AM1.5G. The sphere is far smaller than the wavelength, and a value for a range is a mean over photon energy. The dip is the lowest clear local minimum from 390 to 750 nm, and its place is only rough.", "r²SCAN misplaces the f levels of La, so the transitions from or to them are unreliable.", "The lowest plasmon is taken as the first energy at which ε₁ rises through zero with an ε₂ under 2, or under 5 if that zero is sharp. The strongest peak of energy loss can lie far higher. Over 8 eV ε₁ often grazes zero, so the plasmon can be many eV wide, and another zero could have counted. Its energy hasn't been tested against measurement."], "structure": {"cell": {"a": 3.66, "c": 10.8}, "sites": [["La", "1a", 0, 0, 0], ["La", "2g", 0, 0, 0.3176], ["Rh", "2h", 0.5, 0.5, 0.165], ["Zn", "1d", 0.5, 0.5, 0.5]], "relaxed_in": "r²SCAN", "starting_structure": "a guess, made by putting other elements into a known structure and scaling its cell"}, "values": {"unscreened_plasma_energy_of_free_electrons_eV": 3.59, "least_unscreened_plasma_energy_over_polarisations_eV": 2.69, "polarisation_of_plasmon_and_onset": "across c", "lowest_plasmon_eV": 10.83, "interband_onset_eV": null, "reflectance_percent": {"450 nm": 52, "550 nm": 55, "633 nm": 48, "650 nm": 47}, "permittivity_at_633_nm": {"ε1": 3.1, "ε2": 17}, "dip_in_reflectance": {"wavelength_nm": 650, "reflectance_percent": 47}, "interband_ε2": {"0.5 eV": 52, "0.75 eV": 49, "1 eV": 45, "1.25 eV": 30, "1.5 eV": 28, "2 eV": 18, "3 eV": 13, "5 eV": 9.8}, "colour_CIELAB": {"L*": 78, "a*": -5, "b*": 1, "C*": 5}, "sunlight_absorbed_by_an_opaque_piece_percent": 41, "daylight_through_a_10_nm_film_percent": 22, "width_of_hyperbolic_range_eV": 0.0, "absorption_of_a_small_sphere_in_water_um2_per_um3": {"400 to 700 nm": 16, "700 to 1350 nm": 5.1}, "mean_interband_ε2_from_800_to_2500_nm": 40}, "ground_state": {"method": "r²SCAN", "program": "dft", "energy_above_hull_meV_per_atom": 102, "magnetic_order": "none"}, "notes_on_the_results": {"notes": ["The free electrons' plasma energy is 3.59 eV (4.0 across c and 2.7 along c). The plasmon is given for light polarised across c, where the crystal conducts best. That polarisation's ε₁ first rises through zero at 0.79 eV, but with an ε₂ of 46 that is too damped to count as a plasmon. The lowest zero that is sharp, or has little loss, is the plasmon at 10.83 eV.", "Up to 8 eV, the mean ε₂ of the transitions between bands has a local peak of 21 at 2.2 eV. For light polarised across c, the ε₂ of the transitions between bands is already over 1 at 0.3 eV, the lowest energy that is looked at, so no onset is given. A clear window, in which it stays under 1 just above the plasmon, is looked for only where the plasmon lies under 5 eV.", "At 633 nm, depending on the polarisation, it reflects 45% across c and 54% along c, a contrast of 9 points.", "Between 0.5 and 5 eV, a small sphere of it in water absorbs with its most prominent peak at 1.82 eV, where its cross-section for each volume is 14 μm² per μm³ and ε is −2.4 + 12i for the polarisation that absorbs most. By 5 eV that cross-section has risen further, to 55. The sphere's plasmon needs ε₁ near −3.5 and a small ε₂.", "From 1.00 eV to 1.53 eV, ε₁ is negative for one polarisation and positive for another, and that is the widest of several such stretches. But to count as hyperbolic it has to be larger in size than ε₂ in both, and no such range is 0.05 eV wide. Within that stretch it comes nearest at 1.28 eV, where ε is −10 + 29i across c and 7.7 + 32i along c."]}, "run_times": {"this_property": ["r²SCAN single point with independent-particle optics (6 atoms, 392 k-points, 129 bands, k·p interpolation between the k-points): 98 s on 4 vCPUs (AMD EPYC)."]}}